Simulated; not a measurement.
{"formula": "YSe", "space_group": "Fm-3m", "property": "surface energy and work function", "of": {"face": "(1 0 0)", "termination": "YSe, with YSe at 2.88 Å beneath it as cut"}, "method": {"name": "r²SCAN on a slab", "program": "dft", "known_error": "In our r²SCAN tests, work functions were 0.2 eV too low on average and up to 0.7 (37 faces of 16 crystals), and five elements' mean surface energies within 21% of measurement; compounds' are untested."}, "notes": ["The surface stress is rough: in our test on one face of a metal, it went from 0.8 to 1.9 N/m with the mesh and the thickness.", "The cut breaks 12.1 Y–Se (2.88 Å) bonds per nm², for the two new faces together.", "The slab is bare and stoichiometric. A learned potential (PET-OMat) chose its cut and starting positions, from which r²SCAN relaxed it. A reconstruction may have been missed, and no other thickness was tried."], "values": {"surface_energy_J_per_m2": 0.47, "work_function_eV": 2.74, "tensile_surface_stress_averaged_over_directions_N_per_m": 2.5, "outer_atoms_move_out_from_slab_middle_A": {"Y": -0.2, "Se": 0.33}}, "structure": {"cell": {"a": 5.76}, "sites": [["Y", "4a", 0, 0, 0], ["Se", "4b", 0.5, 0.5, 0.5]], "relaxed_in": "r²SCAN", "starting_structure": "a measured one from the Crystallography Open Database", "slab": {"atoms": 10, "thickness_A": 14.4, "surface_cell": {"a": 4.07, "b": 4.07, "gamma": 90.0}}}, "ground_state": {"method": "r²SCAN", "program": "dft", "energy_above_hull_meV_per_atom": 0, "magnetic_order": "none"}, "run_times": {"this_property": ["The learned potential PET-OMat, first guess at the structure, which DFT may not use (2 atoms): 10 s on 4 vCPUs (Intel Xeon).", "The learned potential PET-OMat, screening and relaxations of candidate slabs, 3 runs (at most 112 atoms): from 14 s (1 face) to 37 s (7 faces) on 16 vCPUs, summing to 71 s.", "r²SCAN relaxation in a fixed cell, 5 runs (cell with vacuum): from 10 s (10 atoms, 81 k-points, 5 steps) to 48 s (32 atoms, 35 k-points, 6 steps) on 16 vCPUs (AMD EPYC), summing to 2.2 min.", "r²SCAN single point, 7 runs: from 26 s (2 atoms, 4,508 k-points) to 52 s (4 atoms, 2,240 k-points) on 4 vCPUs (AMD EPYC), summing to 4.4 min.", "r²SCAN single point, 3 runs (cell with vacuum): from 24 s (16 atoms, 140 k-points) to 51 s (32 atoms, 70 k-points) on 16 vCPUs (AMD EPYC), summing to 1.8 min.", "Together these used 1.7 vCPU-hours.", "These runs were for 5 cuts of its faces together."]}}